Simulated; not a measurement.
{"material": "amorphous Ga₀.₉In₀.₁O₁.₅ on 4H-SiC", "family": "amorphous insulators on GaN and silicon carbide", "design": {"channel": "4H-SiC", "host": "Ga", "guest": "In", "share": 0.1, "nitrogen": 0}, "what": "one periodic stack of amorphous Ga₀.₉In₀.₁O₁.₅ and 4H-SiC(0001), with two interfaces", "formula": "Ga41In5C120H24O81Si120", "method": "Quenched from the melt with the learned potential PET-MAD, and partly relaxed in r²SCAN with the channel's inner planes held. The barriers use this stack's line-up, HSE06 edges for the channel, and dielectric-dependent PBE0 edges for the vibrating glass. The channel is two mirrored halves, whose backs are capped with hydrogen and face each other across a gap.", "check_against_measurements": {"summary": "Barriers for holes were compared with 18 photoemission values from three groups, mostly of simple oxides on GaN. A change of insulator within one group's values was 0.63 eV off, against 1.03 eV for predicting no change, but among the metal oxides alone it was hardly better than predicting no change. Barriers for electrons failed the same check (1.6 eV off, no better than no change), and oxynitrides, the interface's own dipole and the other properties are unchecked.", "properties": {"barrier for holes": {"bar": "missed, with an error in a change of 0.63 eV, where 0.5 was allowed and predicting no change gives 1.03", "least_change_taken_as_resolved": "0.65 eV"}}, "failed": {"barrier for electrons": "an error in a change of 1.63 eV, against a bar of 0.50 and 1.60 for predicting no change"}}, "known_limit": "Against 12 measured cases on GaN and SiC, ten of this method's conduction edges were within about 0.8 eV, as often high as low. MgO's was about 3 eV too low, and that of an oxide of Al and Ti 1.5 eV too high. So a change in the barrier for electrons between insulators was no better than predicting none.", "caveats": ["By our own rule, a cell is partly crystallised if its cations' strongest Bragg peak is over half a perfect crystal's. Glassy ones have 0.15 to 0.4 of it, and some lie between.", "The hybrid's gaps of these glasses can miss those of real films by about 2 eV either way. Silica's is 9.9 eV against a measured 8.9 (Afanas'ev and Stesmans, 2000), and MgO's barriers on GaN are 2.3 eV for holes and 0.1 for electrons, against a measured 1.2 and 2.8 (Supardan and colleagues, 2019)."], "quench_ps": 13.8, "partly_crystallised": false, "strongest_bragg_peak_of_the_cations": 0.306, "barriers_ev": {"electrons": -1.243, "holes": 2.432}, "r2scan_gap_at_one_k_point_ev": 1.712, "largest_force_left_ev_angstrom": 0.108, "structure_from_learned_potential": {"lattice_angstrom": [[9.228, 5.328, 0.0], [-9.228, 5.328, 0.0], [0.0, 0.0, 45.281]], "sites_fractional": [["Si", 0.0077, 0.5088, 0.6051], ["Si", 0.1714, 0.8386, 0.6054], ["Si", 0.9997, 0.0069, 0.6066], ["Si", 0.1731, 0.3367, 0.6066], ["Si", 0.3373, 0.6698, 0.6053], ["Si", 0.338, 0.1709, 0.6038], ["Si", 0.5015, 0.5029, 0.6045], ["Si", 0.6678, 0.8336, 0.6053], ["Si", 0.5028, 0.0062, 0.6062], ["Si", 0.6712, 0.3372, 0.6035], ["Si", 0.8312, 0.6659, 0.6078], ["Si", 0.8339, 0.169, 0.6045], ["C", 0.1711, 0.6724, 0.5908], ["C", 0.3361, 0.0034, 0.5911], ["C", 0.1687, 0.1683, 0.5917], ["C", 0.3352, 0.5026, 0.5911], ["C", 0.5031, 0.8386, 0.592], ["C", 0.5039, 0.3364, 0.5904], ["C", 0.6693, 0.6684, 0.5914], ["C", 0.8346, 0.0026, 0.591], ["C", 0.6686, 0.1698, 0.5908], ["C", 0.8378, 0.5043, 0.5917], ["C", 0.9998, 0.8363, 0.594], ["C", 0.004, 0.3376, 0.5927], ["Si", 0.1674, 0.6676, 0.5496], ["Si", 0.3338, 0.0002, 0.5496], ["Si", 0.1665, 0.1667, 0.5499], ["Si", 0.3334, 0.5003, 0.5498], ["Si", 0.5004, 0.8343, 0.5501], ["Si", 0.5006, 0.3338, 0.5491], ["Si", 0.6674, 0.667, 0.5499], ["Si", 0.8336, 0.0002, 0.5497], ["Si", 0.6666, 0.1667, 0.5494], ["Si", 0.8341, 0.5011, 0.5498], ["Si", 0.9994, 0.8337, 0.5507], ["Si", 0.001, 0.3343, 0.5502], ["C", 0.1667, 0.5, 0.5358], ["C", 0.3333, 0.8333, 0.5358], ["C", 0.1667, 1.0, 0.5358], ["C", 0.3333, 0.3333, 0.5358], ["C", 0.5, 0.6667, 0.5358], ["C", 0.5, 0.1667, 0.5358], ["C", 0.6667, 0.5, 0.5358], ["C", 0.8333, 0.8333, 0.5358], ["C", 0.6667, 1.0, 0.5358], ["C", 0.8333, 0.3333, 0.5358], ["C", 0.0, 0.6667, 0.5358], ["C", 0.0, 0.1667, 0.5358], ["Si", 0.1667, 0.5, 0.494], ["Si", 0.3333, 0.8333, 0.494], ["Si", 0.1667, 1.0, 0.494], ["Si", 0.3333, 0.3333, 0.494], ["Si", 0.5, 0.6667, 0.494], ["Si", 0.5, 0.1667, 0.494], ["Si", 0.6667, 0.5, 0.494], ["Si", 0.8333, 0.8333, 0.494], ["Si", 0.6667, 1.0, 0.494], ["Si", 0.8333, 0.3333, 0.494], ["Si", 0.0, 0.6667, 0.494], ["Si", 0.0, 0.1667, 0.494], ["C", 0.1667, 0.6667, 0.4801], ["C", 0.3333, 0.0, 0.4801], ["C", 0.1667, 0.1667, 0.4801], ["C", 0.3333, 0.5, 0.4801], ["C", 0.5, 0.8333, 0.4801], ["C", 0.5, 0.3333, 0.4801], ["C", 0.6667, 0.6667, 0.4801], ["C", 0.8333, 0.0, 0.4801], ["C", 0.6667, 0.1667, 0.4801], ["C", 0.8333, 0.5, 0.4801], ["C", 0.0, 0.8333, 0.4801], ["C", 0.0, 0.3333, 0.4801], ["Si", 0.1667, 0.6667, 0.4384], ["Si", 0.3333, 0.0, 0.4384], ["Si", 0.1667, 0.1667, 0.4384], ["Si", 0.3333, 0.5, 0.4384], ["Si", 0.5, 0.8333, 0.4384], ["Si", 0.5, 0.3333, 0.4384], ["Si", 0.6667, 0.6667, 0.4384], ["Si", 0.8333, 0.0, 0.4384], ["Si", 0.6667, 0.1667, 0.4384], ["Si", 0.8333, 0.5, 0.4384], ["Si", 0.0, 0.8333, 0.4384], ["Si", 0.0, 0.3333, 0.4384], ["C", 1.0, 0.5, 0.4246], ["C", 0.1667, 0.8333, 0.4246], ["C", 0.0, 0.0, 0.4246], ["C", 0.1667, 0.3333, 0.4246], ["C", 0.3333, 0.6667, 0.4246], ["C", 0.3333, 0.1667, 0.4246], ["C", 0.5, 0.5, 0.4246], ["C", 0.6667, 0.8333, 0.4246], ["C", 0.5, 1.0, 0.4246], ["C", 0.6667, 0.3333, 0.4246], ["C", 0.8333, 0.6667, 0.4246], ["C", 0.8333, 0.1667, 0.4246], ["Si", 1.0, 0.5, 0.3828], ["Si", 0.1667, 0.8333, 0.3828], ["Si", 0.0, 0.0, 0.3828], ["Si", 0.1667, 0.3333, 0.3828], ["Si", 0.3333, 0.6667, 0.3828], ["Si", 0.3333, 0.1667, 0.3828], ["Si", 0.5, 0.5, 0.3828], ["Si", 0.6667, 0.8333, 0.3828], ["Si", 0.5, 1.0, 0.3828], ["Si", 0.6667, 0.3333, 0.3828], ["Si", 0.8333, 0.6667, 0.3828], ["Si", 0.8333, 0.1667, 0.3828], ["C", 0.1667, 0.6667, 0.3689], ["C", 0.3333, 0.0, 0.3689], ["C", 0.1667, 0.1667, 0.3689], ["C", 0.3333, 0.5, 0.3689], ["C", 0.5, 0.8333, 0.3689], ["C", 0.5, 0.3333, 0.3689], ["C", 0.6667, 0.6667, 0.3689], ["C", 0.8333, 0.0, 0.3689], ["C", 0.6667, 0.1667, 0.3689], ["C", 0.8333, 0.5, 0.3689], ["C", 0.0, 0.8333, 0.3689], ["C", 0.0, 0.3333, 0.3689], ["H", 0.1667, 0.6667, 0.3452], ["H", 0.3333, 0.0, 0.3452], ["H", 0.1667, 0.1667, 0.3452], ["H", 0.3333, 0.5, 0.3452], ["H", 0.5, 0.8333, 0.3452], ["H", 0.5, 0.3333, 0.3452], ["H", 0.6667, 0.6667, 0.3452], ["H", 0.8333, 0.0, 0.3452], ["H", 0.6667, 0.1667, 0.3452], ["H", 0.8333, 0.5, 0.3452], ["H", 0.0, 0.8333, 0.3452], ["H", 0.0, 0.3333, 0.3452], ["Si", 0.9985, 0.4989, 0.0005], ["Si", 0.164, 0.835, 0.9989], ["Si", 0.9978, 0.9999, 0.9998], ["Si", 0.1638, 0.333, 0.0004], ["Si", 0.3292, 0.6629, 0.0], ["Si", 0.329, 0.1693, 0.9989], ["Si", 0.4991, 0.4991, 0.9995], ["Si", 0.6678, 0.8329, 0.0005], ["Si", 0.4986, 0.9981, 0.9993], ["Si", 0.665, 0.3312, 0.9998], ["Si", 0.8331, 0.6665, 0.9993], ["Si", 0.8304, 0.1635, 0.0008], ["C", 0.1647, 0.6679, 0.0134], ["C", 0.3319, 0.0018, 0.0123], ["C", 0.1639, 0.1667, 0.014], ["C", 0.332, 0.4982, 0.0139], ["C", 0.4975, 0.8311, 0.0136], ["C", 0.4979, 0.332, 0.0132], ["C", 0.6659, 0.6643, 0.0136], ["C", 0.8333, 0.9995, 0.0145], ["C", 0.664, 0.1643, 0.0139], ["C", 0.8321, 0.4993, 0.0137], ["C", 0.9984, 0.8336, 0.0136], ["C", 0.9981, 0.3328, 0.0141], ["Si", 0.1662, 0.6672, 0.0553], ["Si", 0.3331, 0.0005, 0.0549], ["Si", 0.1663, 0.1667, 0.0555], ["Si", 0.3333, 0.4997, 0.0555], ["Si", 0.4995, 0.833, 0.0553], ["Si", 0.4994, 0.3329, 0.0552], ["Si", 0.6665, 0.6659, 0.0553], ["Si", 0.8336, 1.0, 0.0558], ["Si", 0.666, 0.1661, 0.0555], ["Si", 0.8332, 0.5, 0.0554], ["Si", 0.9996, 0.8333, 0.0553], ["Si", 0.9998, 0.3333, 0.0557], ["C", 0.1667, 0.5, 0.0694], ["C", 0.3333, 0.8333, 0.0694], ["C", 0.1667, 1.0, 0.0694], ["C", 0.3333, 0.3333, 0.0694], ["C", 0.5, 0.6667, 0.0694], ["C", 0.5, 0.1667, 0.0694], ["C", 0.6667, 0.5, 0.0694], ["C", 0.8333, 0.8333, 0.0694], ["C", 0.6667, 1.0, 0.0694], ["C", 0.8333, 0.3333, 0.0694], ["C", 0.0, 0.6667, 0.0694], ["C", 0.0, 0.1667, 0.0694], ["Si", 0.1667, 0.5, 0.1112], ["Si", 0.3333, 0.8333, 0.1112], ["Si", 0.1667, 1.0, 0.1112], ["Si", 0.3333, 0.3333, 0.1112], ["Si", 0.5, 0.6667, 0.1112], ["Si", 0.5, 0.1667, 0.1112], ["Si", 0.6667, 0.5, 0.1112], ["Si", 0.8333, 0.8333, 0.1112], ["Si", 0.6667, 1.0, 0.1112], ["Si", 0.8333, 0.3333, 0.1112], ["Si", 0.0, 0.6667, 0.1112], ["Si", 0.0, 0.1667, 0.1112], ["C", 0.1667, 0.6667, 0.1251], ["C", 0.3333, 0.0, 0.1251], ["C", 0.1667, 0.1667, 0.1251], ["C", 0.3333, 0.5, 0.1251], ["C", 0.5, 0.8333, 0.1251], ["C", 0.5, 0.3333, 0.1251], ["C", 0.6667, 0.6667, 0.1251], ["C", 0.8333, 0.0, 0.1251], ["C", 0.6667, 0.1667, 0.1251], ["C", 0.8333, 0.5, 0.1251], ["C", 0.0, 0.8333, 0.1251], ["C", 0.0, 0.3333, 0.1251], ["Si", 0.1667, 0.6667, 0.1668], ["Si", 0.3333, 0.0, 0.1668], ["Si", 0.1667, 0.1667, 0.1668], ["Si", 0.3333, 0.5, 0.1668], ["Si", 0.5, 0.8333, 0.1668], ["Si", 0.5, 0.3333, 0.1668], ["Si", 0.6667, 0.6667, 0.1668], ["Si", 0.8333, 0.0, 0.1668], ["Si", 0.6667, 0.1667, 0.1668], ["Si", 0.8333, 0.5, 0.1668], ["Si", 0.0, 0.8333, 0.1668], ["Si", 0.0, 0.3333, 0.1668], ["C", 1.0, 0.5, 0.1806], ["C", 0.1667, 0.8333, 0.1806], ["C", 0.0, 0.0, 0.1806], ["C", 0.1667, 0.3333, 0.1806], ["C", 0.3333, 0.6667, 0.1806], ["C", 0.3333, 0.1667, 0.1806], ["C", 0.5, 0.5, 0.1806], ["C", 0.6667, 0.8333, 0.1806], ["C", 0.5, 1.0, 0.1806], ["C", 0.6667, 0.3333, 0.1806], ["C", 0.8333, 0.6667, 0.1806], ["C", 0.8333, 0.1667, 0.1806], ["Si", 1.0, 0.5, 0.2224], ["Si", 0.1667, 0.8333, 0.2224], ["Si", 0.0, 0.0, 0.2224], ["Si", 0.1667, 0.3333, 0.2224], ["Si", 0.3333, 0.6667, 0.2224], ["Si", 0.3333, 0.1667, 0.2224], ["Si", 0.5, 0.5, 0.2224], ["Si", 0.6667, 0.8333, 0.2224], ["Si", 0.5, 1.0, 0.2224], ["Si", 0.6667, 0.3333, 0.2224], ["Si", 0.8333, 0.6667, 0.2224], ["Si", 0.8333, 0.1667, 0.2224], ["C", 0.1667, 0.6667, 0.2364], ["C", 0.3333, 0.0, 0.2364], ["C", 0.1667, 0.1667, 0.2364], ["C", 0.3333, 0.5, 0.2364], ["C", 0.5, 0.8333, 0.2364], ["C", 0.5, 0.3333, 0.2364], ["C", 0.6667, 0.6667, 0.2364], ["C", 0.8333, 0.0, 0.2364], ["C", 0.6667, 0.1667, 0.2364], ["C", 0.8333, 0.5, 0.2364], ["C", 0.0, 0.8333, 0.2364], ["C", 0.0, 0.3333, 0.2364], ["H", 0.1667, 0.6667, 0.26], ["H", 0.3333, 0.0, 0.26], ["H", 0.1667, 0.1667, 0.26], ["H", 0.3333, 0.5, 0.26], ["H", 0.5, 0.8333, 0.26], ["H", 0.5, 0.3333, 0.26], ["H", 0.6667, 0.6667, 0.26], ["H", 0.8333, 0.0, 0.26], ["H", 0.6667, 0.1667, 0.26], ["H", 0.8333, 0.5, 0.26], ["H", 0.0, 0.8333, 0.26], ["H", 0.0, 0.3333, 0.26], ["O", 0.8346, 0.3477, 0.6856], ["O", 0.6995, 0.0449, 0.689], ["O", 0.8465, 0.1196, 0.747], ["O", 0.3349, 0.6685, 0.6407], ["Ga", 0.2109, 0.6948, 0.6628], ["O", 0.339, 0.0729, 0.9127], ["O", 0.5288, 0.5644, 0.8506], ["O", 0.8923, 0.3653, 0.8031], ["Ga", 0.5264, 0.3072, 0.7198], ["O", 0.5085, 0.1873, 0.687], ["O", 0.5816, 0.6931, 0.9098], ["O", 0.3959, 0.0862, 0.8405], ["O", 0.6773, 0.835, 0.9652], ["O", 0.1398, 0.5841, 0.6976], ["Ga", 0.8083, 0.3352, 0.9385], ["Ga", 0.113, 0.4994, 0.7729], ["Ga", 0.3364, 0.0164, 0.6669], ["Ga", 0.511, 0.3484, 0.6586], ["Ga", 0.6748, 0.1772, 0.6676], ["Ga", 0.4862, 0.0501, 0.9263], ["Ga", 0.2341, 0.7932, 0.822], ["O", 0.8412, 0.5066, 0.9195], ["Ga", 0.0089, 0.3821, 0.7037], ["O", 0.9655, 0.9388, 0.8621], ["Ga", 0.2259, 0.7498, 0.7234], ["O", 0.5526, 0.7066, 0.7953], ["O", 0.001, 0.4973, 0.9638], ["O", 0.6129, 0.3559, 0.851], ["In", 0.4338, 0.2232, 0.8777], ["O", 0.5945, 0.1731, 0.7956], ["Ga", 0.557, 0.3154, 0.8107], ["O", 0.1274, 0.6025, 0.8088], ["O", 0.8306, 0.1633, 0.9649], ["Ga", 0.8498, 0.5482, 0.7377], ["O", 0.6994, 0.14, 0.8525], ["Ga", 0.9923, 0.1331, 0.7747], ["O", 0.805, 0.0052, 0.908], ["O", 0.1134, 0.1419, 0.9158], ["O", 0.8299, 0.0783, 0.8031], ["Ga", 0.7468, 0.8342, 0.8863], ["O", 0.3474, 0.2225, 0.7384], ["O", 0.4324, 0.8529, 0.8223], ["Ga", 0.5385, 0.0491, 0.8282], ["O", 0.9654, 0.4274, 0.7433], ["O", 0.311, 0.1758, 0.9623], ["Ga", 0.9482, 0.1237, 0.9387], ["O", 0.3185, 0.6487, 0.964], ["O", 0.1821, 0.3312, 0.6421], ["O", 0.8571, 0.8105, 0.7954], ["O", 0.3135, 0.8574, 0.6901], ["O", 0.8162, 0.1568, 0.6406], ["O", 0.1458, 0.3363, 0.7724], ["Ga", 0.6831, 0.6497, 0.7795], ["Ga", 0.8726, 0.9423, 0.8239], ["O", 0.6977, 0.8633, 0.8484], ["Ga", 0.0765, 0.1364, 0.875], ["O", 0.0602, 0.2451, 0.6994], ["O", 0.0639, 0.0928, 0.811], ["O", 0.8417, 0.6682, 0.9631], ["Ga", 0.4278, 0.5412, 0.8864], ["Ga", 0.2769, 0.7408, 0.8873], ["O", 0.9624, 0.6439, 0.7714], ["O", 0.9531, 0.3006, 0.9198], ["O", 0.8221, 0.6447, 0.6442], ["O", 0.4972, 0.9832, 0.9632], ["Ga", 0.0317, 0.8491, 0.7737], ["In", 0.6773, 0.5567, 0.9294], ["O", 0.0025, 0.0083, 0.9633], ["O", 0.1437, 0.6303, 0.9159], ["Ga", 0.7337, 0.967, 0.722], ["O", 0.5617, 0.8295, 0.7347], ["Ga", 0.1363, 0.4717, 0.9352], ["O", 0.445, 0.8789, 0.9066], ["Ga", 0.0071, 0.67, 0.937], ["Ga", 0.2384, 0.1029, 0.8212], ["O", 0.359, 0.6514, 0.8655], ["Ga", 0.159, 0.0012, 0.9354], ["Ga", 0.9959, 0.7789, 0.8729], ["O", 0.2014, 0.0724, 0.6863], ["O", 0.5047, 0.0315, 0.6423], ["Ga", 0.5086, 0.7261, 0.8347], ["O", 0.0481, 0.0177, 0.7537], ["O", 0.6654, 0.1901, 0.9121], ["O", 0.1624, 0.3352, 0.9636], ["O", 0.8961, 0.6209, 0.6994], ["O", 0.1742, 0.9113, 0.8041], ["O", 0.6752, 0.3414, 0.641], ["O", 0.9644, 0.219, 0.8635], ["Ga", 0.8652, 0.5133, 0.6647], ["O", 0.4948, 0.4915, 0.9629], ["O", 0.1912, 0.8477, 0.6417], ["Ga", 0.1866, 0.0445, 0.726], ["O", 0.2504, 0.2086, 0.8575], ["O", 0.5743, 0.4573, 0.6934], ["O", 0.5019, 0.4935, 0.6399], ["O", 0.6831, 0.3605, 0.7441], ["O", 0.6966, 0.5088, 0.8029], ["O", 0.4782, 0.3953, 0.9075], ["Ga", 0.4574, 0.6849, 0.7588], ["Ga", 0.8684, 0.2225, 0.8296], ["O", 0.6757, 0.8297, 0.6409], ["O", 0.3728, 0.2704, 0.7995], ["In", 0.7326, 0.6792, 0.6944], ["O", 0.3524, 0.1788, 0.6405], ["O", 0.1637, 0.8685, 0.74], ["O", 0.1544, 0.8404, 0.9625], ["O", 0.7855, 0.68, 0.8854], ["O", 0.6655, 0.3274, 0.964], ["O", 0.7552, 0.6617, 0.742], ["In", 0.5029, 0.7853, 0.9403], ["Ga", 0.1255, 0.1833, 0.6686], ["O", 0.988, 0.0272, 0.6432], ["Ga", 0.7006, 0.556, 0.8507], ["Ga", 0.9225, 0.5561, 0.8085], ["Ga", 0.331, 0.343, 0.9396], ["O", 0.041, 0.8303, 0.9129], ["O", 0.0219, 0.5379, 0.6415], ["In", 0.7649, 0.2406, 0.7648], ["Ga", 0.8001, 0.9886, 0.6619], ["Ga", 0.7961, 0.1595, 0.8892], ["O", 0.8264, 0.8982, 0.6964], ["Ga", 0.3243, 0.3418, 0.7666], ["O", 0.9007, 0.6314, 0.8431], ["O", 0.2805, 0.4555, 0.9148], ["O", 0.2717, 0.6591, 0.7545], ["O", 0.1788, 0.7955, 0.8615], ["O", 0.4661, 0.5161, 0.7546]]}, "structure_after_r2scan": {"lattice_angstrom": [[9.228, 5.328, 0.0], [-9.228, 5.328, 0.0], [0.0, 0.0, 45.281]], "sites_fractional": [["Si", 0.0056, 0.5065, 0.6049], ["Si", 0.1694, 0.8365, 0.6052], ["Si", 0.9975, 0.0044, 0.6064], ["Si", 0.171, 0.3344, 0.6066], ["Si", 0.3354, 0.6678, 0.6053], ["Si", 0.3355, 0.1684, 0.6037], ["Si", 0.5, 0.5012, 0.6046], ["Si", 0.6661, 0.8316, 0.6052], ["Si", 0.5008, 0.0039, 0.6059], ["Si", 0.6692, 0.3351, 0.6034], ["Si", 0.8293, 0.664, 0.6076], ["Si", 0.8317, 0.1665, 0.6045], ["C", 0.1693, 0.6705, 0.5909], ["C", 0.3341, 0.0015, 0.5911], ["C", 0.1669, 0.1663, 0.5917], ["C", 0.3337, 0.5009, 0.5913], ["C", 0.5013, 0.8365, 0.5921], ["C", 0.5019, 0.3344, 0.5906], ["C", 0.6675, 0.6666, 0.5914], ["C", 0.8328, 0.0007, 0.591], ["C", 0.6669, 0.1682, 0.5909], ["C", 0.8358, 0.5022, 0.5917], ["C", 0.9982, 0.8345, 0.5941], ["C", 0.002, 0.3354, 0.5929], ["Si", 0.1673, 0.6674, 0.5496], ["Si", 0.3335, 0.9999, 0.5495], ["Si", 0.1663, 0.1663, 0.5499], ["Si", 0.3332, 0.5001, 0.5498], ["Si", 0.5002, 0.8341, 0.5501], ["Si", 0.5003, 0.3335, 0.5492], ["Si", 0.6671, 0.6667, 0.5499], ["Si", 0.8333, 0.9999, 0.5497], ["Si", 0.6664, 0.1665, 0.5494], ["Si", 0.8338, 0.5007, 0.5497], ["Si", 0.9991, 0.8334, 0.5507], ["Si", 0.0007, 0.3339, 0.5502], ["C", 0.1667, 0.5, 0.5358], ["C", 0.3333, 0.8333, 0.5358], ["C", 0.1667, 1.0, 0.5358], ["C", 0.3333, 0.3333, 0.5358], ["C", 0.5, 0.6667, 0.5358], ["C", 0.5, 0.1667, 0.5358], ["C", 0.6667, 0.5, 0.5358], ["C", 0.8333, 0.8333, 0.5358], ["C", 0.6667, 1.0, 0.5358], ["C", 0.8333, 0.3333, 0.5358], ["C", 0.0, 0.6667, 0.5358], ["C", 0.0, 0.1667, 0.5358], ["Si", 0.1667, 0.5, 0.494], ["Si", 0.3333, 0.8333, 0.494], ["Si", 0.1667, 1.0, 0.494], ["Si", 0.3333, 0.3333, 0.494], ["Si", 0.5, 0.6667, 0.494], ["Si", 0.5, 0.1667, 0.494], ["Si", 0.6667, 0.5, 0.494], ["Si", 0.8333, 0.8333, 0.494], ["Si", 0.6667, 1.0, 0.494], ["Si", 0.8333, 0.3333, 0.494], ["Si", 0.0, 0.6667, 0.494], ["Si", 0.0, 0.1667, 0.494], ["C", 0.1667, 0.6667, 0.4801], ["C", 0.3333, 0.0, 0.4801], ["C", 0.1667, 0.1667, 0.4801], ["C", 0.3333, 0.5, 0.4801], ["C", 0.5, 0.8333, 0.4801], ["C", 0.5, 0.3333, 0.4801], ["C", 0.6667, 0.6667, 0.4801], ["C", 0.8333, 0.0, 0.4801], ["C", 0.6667, 0.1667, 0.4801], ["C", 0.8333, 0.5, 0.4801], ["C", 0.0, 0.8333, 0.4801], ["C", 0.0, 0.3333, 0.4801], ["Si", 0.1667, 0.6667, 0.4384], ["Si", 0.3333, 0.0, 0.4384], ["Si", 0.1667, 0.1667, 0.4384], ["Si", 0.3333, 0.5, 0.4384], ["Si", 0.5, 0.8333, 0.4384], ["Si", 0.5, 0.3333, 0.4384], ["Si", 0.6667, 0.6667, 0.4384], ["Si", 0.8333, 0.0, 0.4384], ["Si", 0.6667, 0.1667, 0.4384], ["Si", 0.8333, 0.5, 0.4384], ["Si", 0.0, 0.8333, 0.4384], ["Si", 0.0, 0.3333, 0.4384], ["C", 1.0, 0.5, 0.4246], ["C", 0.1667, 0.8333, 0.4246], ["C", 0.0, 0.0, 0.4246], ["C", 0.1667, 0.3333, 0.4246], ["C", 0.3333, 0.6667, 0.4246], ["C", 0.3333, 0.1667, 0.4246], ["C", 0.5, 0.5, 0.4246], ["C", 0.6667, 0.8333, 0.4246], ["C", 0.5, 1.0, 0.4246], ["C", 0.6667, 0.3333, 0.4246], ["C", 0.8333, 0.6667, 0.4246], ["C", 0.8333, 0.1667, 0.4246], ["Si", 1.0, 0.5, 0.3828], ["Si", 0.1667, 0.8333, 0.3828], ["Si", 0.0, 0.0, 0.3828], ["Si", 0.1667, 0.3333, 0.3828], ["Si", 0.3333, 0.6667, 0.3828], ["Si", 0.3333, 0.1667, 0.3828], ["Si", 0.5, 0.5, 0.3828], ["Si", 0.6667, 0.8333, 0.3828], ["Si", 0.5, 1.0, 0.3828], ["Si", 0.6667, 0.3333, 0.3828], ["Si", 0.8333, 0.6667, 0.3828], ["Si", 0.8333, 0.1667, 0.3828], ["C", 0.1667, 0.6667, 0.3689], ["C", 0.3333, 0.0, 0.3689], ["C", 0.1667, 0.1667, 0.3689], ["C", 0.3333, 0.5, 0.3689], ["C", 0.5, 0.8333, 0.3689], ["C", 0.5, 0.3333, 0.3689], ["C", 0.6667, 0.6667, 0.3689], ["C", 0.8333, 0.0, 0.3689], ["C", 0.6667, 0.1667, 0.3689], ["C", 0.8333, 0.5, 0.3689], ["C", 0.0, 0.8333, 0.3689], ["C", 0.0, 0.3333, 0.3689], ["H", 0.1667, 0.6667, 0.3452], ["H", 0.3333, 0.0, 0.3452], ["H", 0.1667, 0.1667, 0.3452], ["H", 0.3333, 0.5, 0.3452], ["H", 0.5, 0.8333, 0.3452], ["H", 0.5, 0.3333, 0.3452], ["H", 0.6667, 0.6667, 0.3452], ["H", 0.8333, 0.0, 0.3452], ["H", 0.6667, 0.1667, 0.3452], ["H", 0.8333, 0.5, 0.3452], ["H", 0.0, 0.8333, 0.3452], ["H", 0.0, 0.3333, 0.3452], ["Si", 0.9989, 0.4979, 0.0008], ["Si", 0.1645, 0.8336, 0.9991], ["Si", 0.9982, 0.9988, 0.0], ["Si", 0.1639, 0.3315, 0.0008], ["Si", 0.3288, 0.6612, 0.0001], ["Si", 0.3294, 0.1678, 0.9992], ["Si", 0.4993, 0.4981, 0.9998], ["Si", 0.6687, 0.8324, 0.0004], ["Si", 0.499, 0.997, 0.9994], ["Si", 0.6654, 0.3307, 0.9997], ["Si", 0.8339, 0.6658, 0.9994], ["Si", 0.831, 0.1633, 0.0008], ["C", 0.165, 0.6668, 0.0134], ["C", 0.3325, 0.0008, 0.0122], ["C", 0.1643, 0.1655, 0.014], ["C", 0.3321, 0.4971, 0.014], ["C", 0.4977, 0.8299, 0.0134], ["C", 0.4984, 0.3313, 0.0132], ["C", 0.6664, 0.6638, 0.0135], ["C", 0.8335, 0.999, 0.0144], ["C", 0.6644, 0.1639, 0.0137], ["C", 0.8324, 0.4984, 0.0137], ["C", 0.9991, 0.8328, 0.0136], ["C", 0.9984, 0.3318, 0.0142], ["Si", 0.1663, 0.667, 0.0554], ["Si", 0.3331, 0.0004, 0.0549], ["Si", 0.1662, 0.1665, 0.0556], ["Si", 0.3333, 0.4995, 0.0556], ["Si", 0.4995, 0.8326, 0.0553], ["Si", 0.4995, 0.3328, 0.0553], ["Si", 0.6666, 0.6658, 0.0554], ["Si", 0.8336, 0.9998, 0.0558], ["Si", 0.666, 0.166, 0.0555], ["Si", 0.8331, 0.4998, 0.0554], ["Si", 0.9997, 0.8332, 0.0554], ["Si", 0.9998, 0.3331, 0.0558], ["C", 0.1667, 0.5, 0.0694], ["C", 0.3333, 0.8333, 0.0694], ["C", 0.1667, 1.0, 0.0694], ["C", 0.3333, 0.3333, 0.0694], ["C", 0.5, 0.6667, 0.0694], ["C", 0.5, 0.1667, 0.0694], ["C", 0.6667, 0.5, 0.0694], ["C", 0.8333, 0.8333, 0.0694], ["C", 0.6667, 1.0, 0.0694], ["C", 0.8333, 0.3333, 0.0694], ["C", 0.0, 0.6667, 0.0694], ["C", 0.0, 0.1667, 0.0694], ["Si", 0.1667, 0.5, 0.1112], ["Si", 0.3333, 0.8333, 0.1112], ["Si", 0.1667, 1.0, 0.1112], ["Si", 0.3333, 0.3333, 0.1112], ["Si", 0.5, 0.6667, 0.1112], ["Si", 0.5, 0.1667, 0.1112], ["Si", 0.6667, 0.5, 0.1112], ["Si", 0.8333, 0.8333, 0.1112], ["Si", 0.6667, 1.0, 0.1112], ["Si", 0.8333, 0.3333, 0.1112], ["Si", 0.0, 0.6667, 0.1112], ["Si", 0.0, 0.1667, 0.1112], ["C", 0.1667, 0.6667, 0.1251], ["C", 0.3333, 0.0, 0.1251], ["C", 0.1667, 0.1667, 0.1251], ["C", 0.3333, 0.5, 0.1251], ["C", 0.5, 0.8333, 0.1251], ["C", 0.5, 0.3333, 0.1251], ["C", 0.6667, 0.6667, 0.1251], ["C", 0.8333, 0.0, 0.1251], ["C", 0.6667, 0.1667, 0.1251], ["C", 0.8333, 0.5, 0.1251], ["C", 0.0, 0.8333, 0.1251], ["C", 0.0, 0.3333, 0.1251], ["Si", 0.1667, 0.6667, 0.1668], ["Si", 0.3333, 0.0, 0.1668], ["Si", 0.1667, 0.1667, 0.1668], ["Si", 0.3333, 0.5, 0.1668], ["Si", 0.5, 0.8333, 0.1668], ["Si", 0.5, 0.3333, 0.1668], ["Si", 0.6667, 0.6667, 0.1668], ["Si", 0.8333, 0.0, 0.1668], ["Si", 0.6667, 0.1667, 0.1668], ["Si", 0.8333, 0.5, 0.1668], ["Si", 0.0, 0.8333, 0.1668], ["Si", 0.0, 0.3333, 0.1668], ["C", 1.0, 0.5, 0.1806], ["C", 0.1667, 0.8333, 0.1806], ["C", 0.0, 0.0, 0.1806], ["C", 0.1667, 0.3333, 0.1806], ["C", 0.3333, 0.6667, 0.1806], ["C", 0.3333, 0.1667, 0.1806], ["C", 0.5, 0.5, 0.1806], ["C", 0.6667, 0.8333, 0.1806], ["C", 0.5, 1.0, 0.1806], ["C", 0.6667, 0.3333, 0.1806], ["C", 0.8333, 0.6667, 0.1806], ["C", 0.8333, 0.1667, 0.1806], ["Si", 1.0, 0.5, 0.2224], ["Si", 0.1667, 0.8333, 0.2224], ["Si", 0.0, 0.0, 0.2224], ["Si", 0.1667, 0.3333, 0.2224], ["Si", 0.3333, 0.6667, 0.2224], ["Si", 0.3333, 0.1667, 0.2224], ["Si", 0.5, 0.5, 0.2224], ["Si", 0.6667, 0.8333, 0.2224], ["Si", 0.5, 1.0, 0.2224], ["Si", 0.6667, 0.3333, 0.2224], ["Si", 0.8333, 0.6667, 0.2224], ["Si", 0.8333, 0.1667, 0.2224], ["C", 0.1667, 0.6667, 0.2364], ["C", 0.3333, 0.0, 0.2364], ["C", 0.1667, 0.1667, 0.2364], ["C", 0.3333, 0.5, 0.2364], ["C", 0.5, 0.8333, 0.2364], ["C", 0.5, 0.3333, 0.2364], ["C", 0.6667, 0.6667, 0.2364], ["C", 0.8333, 0.0, 0.2364], ["C", 0.6667, 0.1667, 0.2364], ["C", 0.8333, 0.5, 0.2364], ["C", 0.0, 0.8333, 0.2364], ["C", 0.0, 0.3333, 0.2364], ["H", 0.1667, 0.6667, 0.26], ["H", 0.3333, 0.0, 0.26], ["H", 0.1667, 0.1667, 0.26], ["H", 0.3333, 0.5, 0.26], ["H", 0.5, 0.8333, 0.26], ["H", 0.5, 0.3333, 0.26], ["H", 0.6667, 0.6667, 0.26], ["H", 0.8333, 0.0, 0.26], ["H", 0.6667, 0.1667, 0.26], ["H", 0.8333, 0.5, 0.26], ["H", 0.0, 0.8333, 0.26], ["H", 0.0, 0.3333, 0.26], ["O", 0.8307, 0.3407, 0.6853], ["O", 0.694, 0.0374, 0.6892], ["O", 0.8389, 0.1066, 0.7476], ["O", 0.3314, 0.6646, 0.6408], ["Ga", 0.2059, 0.6896, 0.6625], ["O", 0.3397, 0.0654, 0.9129], ["O", 0.5298, 0.5563, 0.8511], ["O", 0.8879, 0.355, 0.8034], ["Ga", 0.5195, 0.2979, 0.7199], ["O", 0.5042, 0.1801, 0.6872], ["O", 0.5843, 0.6883, 0.9104], ["O", 0.3963, 0.0787, 0.841], ["O", 0.6796, 0.8351, 0.965], ["O", 0.1349, 0.5772, 0.6975], ["Ga", 0.812, 0.331, 0.9393], ["Ga", 0.1095, 0.4882, 0.7727], ["Ga", 0.3326, 0.0104, 0.6666], ["Ga", 0.5065, 0.3431, 0.6585], ["Ga", 0.6706, 0.17, 0.6674], ["Ga", 0.4884, 0.0447, 0.9264], ["Ga", 0.2324, 0.7823, 0.8221], ["O", 0.8437, 0.5014, 0.9196], ["Ga", 0.0036, 0.3751, 0.7034], ["O", 0.9673, 0.9317, 0.8625], ["Ga", 0.2248, 0.742, 0.7233], ["O", 0.5517, 0.6993, 0.7957], ["O", 0.0017, 0.4945, 0.9639], ["O", 0.6113, 0.3475, 0.8515], ["In", 0.4324, 0.2159, 0.8784], ["O", 0.5927, 0.1629, 0.796], ["Ga", 0.5555, 0.3052, 0.8113], ["O", 0.1246, 0.5932, 0.8083], ["O", 0.833, 0.1647, 0.9647], ["Ga", 0.8415, 0.5396, 0.7377], ["O", 0.6997, 0.1306, 0.8529], ["Ga", 0.9871, 0.1205, 0.7748], ["O", 0.8118, 0.0026, 0.908], ["O", 0.1171, 0.1391, 0.9161], ["O", 0.8294, 0.0671, 0.8038], ["Ga", 0.7491, 0.8281, 0.8873], ["O", 0.3401, 0.2113, 0.7386], ["O", 0.431, 0.8436, 0.8226], ["Ga", 0.5378, 0.0396, 0.8289], ["O", 0.961, 0.4163, 0.7434], ["O", 0.3119, 0.1732, 0.9623], ["Ga", 0.9526, 0.1237, 0.9393], ["O", 0.3166, 0.6436, 0.9639], ["O", 0.1797, 0.3265, 0.6422], ["O", 0.8553, 0.7989, 0.7961], ["O", 0.3098, 0.8509, 0.69], ["O", 0.8108, 0.1506, 0.6406], ["O", 0.1402, 0.3236, 0.7729], ["Ga", 0.6803, 0.6398, 0.7801], ["Ga", 0.8735, 0.9322, 0.8245], ["O", 0.699, 0.8535, 0.8491], ["Ga", 0.0765, 0.1292, 0.8757], ["O", 0.052, 0.2362, 0.6988], ["O", 0.0635, 0.0804, 0.8106], ["O", 0.8436, 0.6661, 0.963], ["Ga", 0.4314, 0.5367, 0.8872], ["Ga", 0.2791, 0.7354, 0.8876], ["O", 0.957, 0.6331, 0.7711], ["O", 0.9573, 0.2981, 0.9195], ["O", 0.8185, 0.64, 0.6442], ["O", 0.498, 0.9798, 0.9631], ["Ga", 0.0299, 0.8389, 0.774], ["In", 0.678, 0.5469, 0.9309], ["O", 0.003, 0.0056, 0.9633], ["O", 0.1455, 0.6268, 0.916], ["Ga", 0.7257, 0.9564, 0.722], ["O", 0.5538, 0.8207, 0.7352], ["Ga", 0.1405, 0.4712, 0.9362], ["O", 0.4478, 0.874, 0.9066], ["Ga", 0.0089, 0.6667, 0.9375], ["Ga", 0.2375, 0.0924, 0.8218], ["O", 0.3617, 0.6457, 0.8661], ["Ga", 0.1601, 0.9968, 0.9362], ["Ga", 0.9962, 0.7706, 0.8734], ["O", 0.1958, 0.0648, 0.6864], ["O", 0.5018, 0.028, 0.6422], ["Ga", 0.51, 0.7185, 0.8353], ["O", 0.0394, 0.0034, 0.7533], ["O", 0.6683, 0.1854, 0.9124], ["O", 0.1615, 0.3314, 0.9637], ["O", 0.8856, 0.609, 0.6993], ["O", 0.1732, 0.9008, 0.8043], ["O", 0.6723, 0.3381, 0.6412], ["O", 0.9661, 0.2124, 0.8634], ["Ga", 0.8597, 0.5059, 0.6641], ["O", 0.4946, 0.4903, 0.963], ["O", 0.189, 0.844, 0.6417], ["Ga", 0.1794, 0.0332, 0.7259], ["O", 0.2488, 0.1981, 0.8576], ["O", 0.5629, 0.4483, 0.694], ["O", 0.5019, 0.4906, 0.6401], ["O", 0.6774, 0.3503, 0.7438], ["O", 0.6941, 0.4973, 0.8028], ["O", 0.479, 0.3893, 0.908], ["Ga", 0.4532, 0.6748, 0.7594], ["Ga", 0.8678, 0.2129, 0.8298], ["O", 0.6736, 0.8263, 0.6409], ["O", 0.3711, 0.2582, 0.7996], ["In", 0.7245, 0.669, 0.6934], ["O", 0.3489, 0.174, 0.6406], ["O", 0.1625, 0.8603, 0.7403], ["O", 0.1557, 0.8371, 0.9625], ["O", 0.7871, 0.6732, 0.8859], ["O", 0.6676, 0.3283, 0.9637], ["O", 0.7465, 0.6516, 0.742], ["In", 0.5028, 0.7794, 0.941], ["Ga", 0.1226, 0.1777, 0.6682], ["O", 0.9846, 0.0233, 0.6432], ["Ga", 0.701, 0.5472, 0.8518], ["Ga", 0.9187, 0.5459, 0.8085], ["Ga", 0.3318, 0.34, 0.9403], ["O", 0.0433, 0.8265, 0.9129], ["O", 0.0185, 0.5348, 0.6414], ["In", 0.7611, 0.2324, 0.7647], ["Ga", 0.7972, 0.9836, 0.662], ["Ga", 0.8002, 0.1563, 0.8897], ["O", 0.8176, 0.8873, 0.6965], ["Ga", 0.3195, 0.3297, 0.7673], ["O", 0.8997, 0.623, 0.843], ["O", 0.283, 0.4531, 0.9152], ["O", 0.2674, 0.647, 0.7541], ["O", 0.1781, 0.7856, 0.8616], ["O", 0.4593, 0.5051, 0.7557]]}, "definitions": "The barrier for holes is the channel's valence edge less the insulator's, and that for electrons is the insulator's conduction edge less the channel's. By our own rule, the glass's valence edge passes over one filled level for every 20 anions, which in oxides usually puts it 0.2 to 0.7 eV under the highest, and with nitrogen can put it further. Its conduction edge passes over up to as many empty levels that are spread over fewer than ten atoms.", "run_times": ["r²SCAN and HSE06 on the channel's crystal (8 atoms): 8 s on 16 vCPUs (Intel Xeon).", "melt, quench and vibrations of the glass with PET-MAD, 6 runs (125 atoms): 2,489 to 2,679 s each on 4 vCPUs (AMD EPYC).", "r²SCAN relaxation of the glass in the DFT code, 6 runs (125 atoms): 216 to 1,384 s each on 16 vCPUs (AMD EPYC, Intel Xeon).", "levels of the glass in the DFT code, once with HSE06 and twice with dielectric-dependent PBE0, 6 runs (125 atoms): 397 to 1,315 s each on 16 vCPUs (AMD EPYC, Intel Xeon).", "melt and quench of the insulator on the channel with PET-MAD, 10 runs (295 atoms): 1,410 to 2,205 s each on 16 vCPUs (AMD EPYC).", "r²SCAN relaxation of the stack in the DFT code, 10 runs (391 atoms): 212 to 518 s each on 16 vCPUs (Intel Xeon)."]}